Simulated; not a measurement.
{"formula": "La2Ni2Ga3", "space_group": "C2/m", "property": "optical response and colour of a metal", "method": {"name": "r²SCAN", "program": "dft", "known_error": "In our tests on 21 metals, its reflectance near 633 nm missed the measured one by 4 percentage points in the median, but by 19 to 28 in copper, TiN and AuAl₂, and in an earlier test by 38 in VN."}, "notes": ["The spectrum is that of independent particles, without local fields or spin–orbit coupling. The free electrons' damping isn't calculated, but taken as 0.1 eV. The transitions between bands are smeared by 0.1 eV, and their lifetimes, which would smooth peaks and dips, are left out.", "A reflectance is a flat surface's at normal incidence, and the colour is that of its mirror reflection in daylight. They and ε are means over polarisations. The film is free-standing and has that mean ε, and the sunlight is AM1.5G. The sphere is far smaller than the wavelength, and a value for a range is a mean over photon energy.", "r²SCAN misplaces the f levels of La, so the transitions from or to them are unreliable.", "The lowest plasmon is taken as the first energy at which ε₁ rises through zero with an ε₂ under 2, or under 5 if that zero is sharp. The strongest peak of energy loss can lie far higher. Over 8 eV ε₁ often grazes zero, so the plasmon can be many eV wide, and another zero could have counted. Its energy hasn't been tested against measurement."], "structure": {"cell": {"a": 10.868, "b": 4.066, "c": 7.102, "beta": 120.6}, "sites": [["La", "4i", 0.365, 0, 0.2289], ["Ni", "4i", 0.3685, 0, 0.797], ["Ga", "2a", 0, 0, 0], ["Ga", "4i", 0.1517, 0, 0.4366]], "relaxed_in": "r²SCAN", "starting_structure": "a calculated one from the Alexandria database"}, "values": {"unscreened_plasma_energy_of_free_electrons_eV": 3.76, "least_unscreened_plasma_energy_over_polarisations_eV": 3.17, "polarisation_of_plasmon_and_onset": "in the direction in which the crystal conducts best", "lowest_plasmon_eV": 13.1, "interband_onset_eV": null, "reflectance_percent": {"450 nm": 50, "550 nm": 56, "633 nm": 55, "650 nm": 55}, "permittivity_at_633_nm": {"ε1": -1.1, "ε2": 20}, "interband_ε2": {"0.5 eV": 77, "0.75 eV": 50, "1 eV": 38, "1.25 eV": 31, "1.5 eV": 22, "2 eV": 20, "3 eV": 12, "5 eV": 7.2}, "plasmonic_quality_−ε1/ε2_at_633_nm": 0.06, "colour_CIELAB": {"L*": 79, "a*": -1, "b*": 5, "C*": 5}, "sunlight_absorbed_by_an_opaque_piece_percent": 40, "daylight_through_a_10_nm_film_percent": 24, "width_of_hyperbolic_range_eV": 0.0, "absorption_of_a_small_sphere_in_water_um2_per_um3": {"400 to 700 nm": 17, "700 to 1350 nm": 5.5}, "mean_interband_ε2_from_800_to_2500_nm": 41}, "ground_state": {"method": "r²SCAN", "program": "dft", "energy_above_hull_meV_per_atom": 78, "magnetic_order": "none"}, "notes_on_the_results": {"notes": ["The free electrons' plasma energy is 3.76 eV (4.1 along b, 3.9 at 29° from c and 3.2 at 60° from a). The plasmon is given for light polarised in the direction in which the crystal conducts best. With the transitions between bands, the lowest plasmon lies at 13.10 eV, where that polarisation's ε₁ rises through zero and ε₂, with the free electrons' part, is 0.56.", "For light polarised in the direction in which the crystal conducts best, the ε₂ of the transitions between bands is already over 1 at 0.3 eV, the lowest energy that is looked at, so no onset is given. A clear window, in which it stays under 1 just above the plasmon, is looked for only where the plasmon lies under 5 eV.", "At 633 nm, by axis, ε is −2.0 + 18i at 7° from a, −1.9 + 20i along b and 0.45 + 24i nearly perpendicular to the ab plane. Depending on the polarisation, the reflectance runs from 52 to 58%, a contrast of 6 points.", "The absorption of a small sphere of it in water has no strong, clear peak between 0.5 and 5 eV, but rises to 70 μm² per μm³ by 5 eV. The sphere's plasmon needs ε₁ near −3.5 and a small ε₂.", "From 3.60 eV to 4.15 eV, ε₁ is negative for one polarisation and positive for another, and that is the widest of several such stretches. But to count as hyperbolic it has to be larger in size than ε₂ in both, and no such range is 0.05 eV wide. Within that stretch it comes nearest at 3.84 eV, where ε is −3.3 + 12i at 45° from c and 0.87 + 9.1i at 15° from a."]}, "run_times": {"this_property": ["r²SCAN single point with independent-particle optics (7 atoms, 450 k-points, 124 bands, k·p interpolation between the k-points): 2.9 min on 4 vCPUs (Intel Xeon)."]}}